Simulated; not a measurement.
{"formula": "HgZnSe2", "space_group": "I-42d", "property": "point defect", "of": {"defect": "interstitial H"}, "method": {"name": "r²SCAN+rVV10 supercell at one k-point, searched from several starting structures in PBEsol, corrected for its size, and set against HSE06's band edges", "program": "VASP 6.6.1, with our DFT code for the band edges and the permittivity, and pydefect 0.10.1 for the correction", "known_error": "Hydrogen's levels were 0.07 eV from measured ones on average in eight semiconductors; formation energies were 0.5 eV off for Schottky and Frenkel pairs, nearly all in halides, and a like calculation of neutral oxygen vacancies was 0.8 eV off."}, "notes": ["H₂ is taken as no richer than at 1000 K and 1 bar, and all else is at 0 K.", "Only its likeliest places were calculated, so a lower one may have been missed. Only the nearest neighbours are listed, so longer bonds may be left out."], "caution": "Some of these results are doubtful; see the notes after them.", "structure": {"cell": {"a": 5.914, "c": 11.631}, "sites": [["Hg", "4a", 0, 0, 0], ["Zn", "4b", 0, 0, 0.5], ["Se", "8d", 0.2815, 0.25, 0.125]], "relaxed_in": "r²SCAN+rVV10", "starting_structure": "a calculated one from the Alexandria database"}, "values": {"host_band_gap_eV": 1.0, "stable_charges": [1, 0], "transition_levels": [{"charges": "+1/0", "above_valence_band_eV": 1.0, "below_conduction_band_eV": 0.0, "kind": "shallow donor"}], "formation_energy_with_fermi_level_at_valence_band_top_eV": {"+1": 0.66, "0": 1.66}, "formation_energy_with_fermi_level_in_mid_gap_eV": 1.16, "growth_for_these_energies": {"favours_the_defect": "most", "chemical_potentials_from_elements_at_0_K_eV": {"H": -0.71}, "in_equilibrium_with": ["H₂ gas at 1000 K and 1 bar"]}}, "ground_state": {"method": "r²SCAN+rVV10", "program": "our DFT code", "energy_above_hull_meV_per_atom": 17, "magnetic_order": "none"}, "notes_on_the_results": {"notes": ["Charges from +1 to −1 were calculated, in a supercell of 48 atoms whose images lie 11.0 Å apart. There, at one mean-value k-point, away from Γ, VASP relaxed ten defect structures with PBEsol, and then, with r²SCAN+rVV10, the best at each charge that the defect held. A relaxation stops, often at its first step in the second functional, once it is predicted to gain under 4 meV more in the first or 8 meV in the second, and that gain is counted. One that runs out of steps may have up to 50 meV left. The size correction (after Kumagai and Oba) uses a static permittivity of 14.5 to 17.3 by axis, from our DFT code's perturbation theory with r²SCAN. That functional gives this crystal a direct gap of only 0.48 eV, so the permittivity is a rough one, from a coarse k-mesh that avoids the points of high symmetry.", "Aligned by the mean electrostatic potential, HSE06's valence-band top lies 0.28 eV below r²SCAN+rVV10's, and its conduction-band bottom 0.29 eV above r²SCAN+rVV10's, whose gap is 0.44 eV with the supercell's settings. These values leave out spin–orbit coupling, which narrows the ground state's gap by 0.08 eV. Unless it is said below, a deep level stays put while those edges move, so its depth changes by that edge's shift.", "The level (+1/0) is shallow: no deeper state of its electron was found by a search that began in PBEsol, and a hydrogen-like model with a calculated band mass of 0.076 free-electron masses binds it by under 0.01 eV.", "At a charge of +1, it has 1 Se at 1.49 Å, and one Hg atom has moved 0.8 Å away from it.", "With the Fermi level at the valence-band top, the formation energy is 3.62 eV at a charge of −1. By these runs that charge is never stable, and in a larger cell the defect may not keep it.", "The remaining notes are on the crystal's structure and ground state.", "Only estimates put some other structures of this formula higher, so one may still be lower. They rest partly on a stored DFT result in our DFT code's r²SCAN, shifted by a fit to the scale of our DFT code's r²SCAN+rVV10, and partly on a structure that a learned potential relaxed, and DFT didn't.", "In r²SCAN+rVV10, a gap as narrow as this crystal's is often half the real one, or less."]}, "run_times": {"this_property": ["Our DFT code, r²SCAN single point, 2 runs (8 atoms): 8 s (75 k-points) and 15 s (200 k-points) on 4 vCPUs (AMD EPYC).", "Our DFT code, r²SCAN single point with band energies, 2 runs (8 atoms, 147 k-points): 8 s (bands at 3 k-points) and 23 s (bands at 70 k-points) on 4 vCPUs (AMD EPYC).", "Our DFT code, HSE06 single point (8 atoms, 75 k-points): 44 s on 16 vCPUs (Intel Xeon).", "Our DFT code, r²SCAN single point with band energies (8 atoms, 5×5×5 k-mesh, bands at 4 k-points): 14 s on 4 vCPUs (Intel Xeon).", "Our DFT code, r²SCAN DFPT permittivity and Born charges with their ground state (8 atoms, 75 k-points): 23 min on 4 vCPUs (Intel Xeon).", "Our DFT code, r²SCAN DFPT Γ-point phonons with their ground state (8 atoms, 75 k-points): 12 min on 16 vCPUs (Intel Xeon).", "pydefect, finite-size charge corrections, 10 runs: 2 to 3 s each on 4 vCPUs (AMD EPYC), summing to 22 s.", "Its runs, timed or not, include those on the perfect crystal, and any on an element, but not those behind its hull of competing phases."]}}